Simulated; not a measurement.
{"formula": "Ba2Mg6Au3", "space_group": "P-62m", "property": "orbital make-up of the electronic states", "method": {"name": "r²SCAN, with Löwdin's projections of the states", "program": "our DFT code", "known_error": "In our tests on 61 crystals, our DFT code and VASP agreed within 0.05 eV on a centre and 1 point on a share nine times in ten, but another choice of orbitals often changes a share by 10 to 60% of itself, and typically moves a centre by 0.1 eV, or by 0.3 for an early metal's d and 0.7 for a metal's p."}, "notes": ["Our DFT code projects the states on free atoms' orbitals, made orthogonal by Löwdin's method, and our own script averages over energy, so counts and shares are approximate.", "A shell's centre is the mean energy of the middle 80% of its filled states, over all its element's atoms, and its marks are the means around their 10% and 90% points. Its count includes its share of the bonds, so a formally empty shell has one too.", "Energies are from the Fermi level, and states are counted down to −12 eV, or −17 for Ba 5p. A shell may have gaps between its marks, so its centre is a mean and needn't be a level. Weight in a distant band can pull a mark far out, and the centre too.", "Densities of states are of both spins, and are converged to about 5%, except beside narrow peaks and in dips. Those at the Fermi level are averaged over about 0.1 eV, so beside a steep edge they take in its tail.", "The empty d shell of Ba is projected on for the shares, and not for the counts.", "The d shell of Ba is wide enough to take in part of the neighbours' states, so its weight at the Fermi level can be too high.", "These states are calculated without spin–orbit coupling, which would split Au 5d and Ba 5p."], "caution": "Some of these results are doubtful; see the notes after them.", "structure": {"cell": {"a": 8.658, "c": 4.515}, "sites": [["Ba", "2c", "1/3", "2/3", 0], ["Mg", "3f", 0.2018, 0, 0], ["Mg", "3g", 0.7098, 0, 0.5], ["Au", "3g", 0.3772, 0, 0.5]], "relaxed_in": "r²SCAN", "starting_structure": "a calculated one from the Alexandria database"}, "values": {"filled_shells": {"Ba 5p": {"electrons_per_atom": 6.0, "centre_eV": -13.97, "lower_mark_eV": -14.1, "upper_mark_eV": -13.9}, "Au 5d": {"electrons_per_atom": 9.8, "centre_eV": -4.86, "lower_mark_eV": -5.2, "upper_mark_eV": -4.6}}, "states_at_the_fermi_level_per_eV_per_atom": 0.56, "mean_states_per_eV_per_atom_in_ranges_from_the_fermi_level": {"−1.5 to 0 eV": 0.38, "−0.3 to 0 eV": 0.5, "0 to 0.3 eV": 0.72, "0 to 1.5 eV": 0.62}, "shares_at_the_fermi_level_percent": {"Ba 5d": 32, "Au 5d": 2, "the rest": 66}, "states_at_the_fermi_level_per_eV_per_atom_of_its_element": {"Ba 5d": 0.99, "Au 5d": 0.042}}, "ground_state": {"method": "r²SCAN", "program": "our DFT code", "energy_above_hull_meV_per_atom": 94, "magnetic_order": "none"}, "notes_on_the_results": {"notes": ["Within 1.5 eV of the Fermi level the density of states, per eV and atom and averaged over about 0.1 eV, is highest (0.86) at +0.30 eV. Within 1.5 eV of the Fermi level it is lowest (0.18) at −1.45 eV.", "The rest of the states lies in shells that aren't named, such as most elements' outer s, or in no orbital, as between the atoms. At the Fermi level it is so large that the named shells are a poor description. Most metals' empty p shells aren't projected on, so their neighbours' counts and shares take in part of that weight."]}, "run_times": {"this_property": ["Our DFT code, r²SCAN single point with density of states, 2 runs (11 atoms, 200 k-points, 1,215-point k-mesh for the density of states): 18 to 26 s each on 16 vCPUs (AMD EPYC).", "Of these, the runs added for the analysis of the shells (methods run: r²SCAN) used 4.8 vCPU-minutes.", "Of these, the runs added for the analysis of the Fermi level (methods run: r²SCAN) used 6.9 vCPU-minutes.", "A calculation may also rest on runs that weren't added for it."]}}